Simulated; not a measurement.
{"formula": "LiBH4", "space_group": "Pnma", "property": "relaxed structure and ground state", "method": {"name": "r²SCANh", "program": "dft", "in_general": "The crystal is relaxed with density functional theory in a plane-wave PAW code, using r²SCANh, a hybrid of r²SCAN with a tenth of exact exchange, with spin. DFT starts from a learned potential's guess (PET-MAD or PET-OMat) where that lies near the starting structure, and from the starting structure too where the guess goes far. A few collinear magnetic orders are tried wherever a moment survives, and the relaxation keeps the starting symmetry unless such an order lowers it. All this is at 0 K, for perfectly ordered crystals, without zero-point energy, spin–orbit coupling, a Hubbard U or long-range dispersion forces. Here r²SCAN relaxes each crystal first and searches its magnetic orders. r²SCANh then relaxes it again on a coarser k-mesh, and its energy is corrected to the usual mesh by the change that r²SCAN shows between the two. That leaves an error of about 2 meV per atom in an insulator, and up to 20 in a metal. Where both functionals give a crystal no moments and a gap of over 0.15 eV, and r²SCAN shows that the coarser mesh displaces its structure, that is corrected in the same way."}, "structure": {"cell": {"a": 7.19, "b": 4.368, "c": 6.538}, "sites": [["Li", "4c", 0.1565, 0.25, 0.1133], ["B", "4c", 0.3113, 0.25, 0.4249], ["H", "4c", 0.4045, 0.25, 0.2688], ["H", "4c", 0.4113, 0.25, 0.575], ["H", "8d", 0.2109, 0.026, 0.4236]], "relaxed_in": "r²SCANh", "starting_structure": "a calculated one from the Materials Project", "before_relaxation": {"space_group": "Pnma", "cell": {"a": 6.951, "b": 4.338, "c": 6.62}, "sites": [["Li", "4c", 0.1598, 0.25, 0.1091], ["B", "4c", 0.3035, 0.25, 0.4283], ["H", "4c", 0.3998, 0.25, 0.2741], ["H", "4c", 0.4082, 0.25, 0.5756], ["H", "8d", 0.199, 0.0253, 0.4274]]}}, "values": {"volume_Å3_per_atom": 8.56, "density_g_per_cm3": 0.7, "formation_energy_eV_per_atom": -0.379, "band_gap_eV": 8.34, "least_direct_gap_eV": 8.34, "magnetic_order": "none"}, "notes_on_the_results": {"notes": ["Relaxed LiBH₄: space group Pnma, 24 atoms in the primitive cell, 8.56 Å³ per atom, 0.70 g/cm³", "Neighbours: Li has 9 H at 1.97 to 2.29 Å. B has 4 H at 1.22 Å. H1 has 1 B at 1.22 Å and 2 Li at 1.97 and 2.05 Å. H2 has 1 B at 1.22 Å and 3 Li (1 at 2.15 and 2 at 2.25 Å). H3 has 1 B at 1.22 Å and 2 Li at 1.98 and 2.29 Å. The shortest Li–B distance is 2.32 Å and Li–Li 3.47 Å.", "Formation energy: −0.379 eV per atom, from bcc Li (space group Im-3m), α-rhombohedral B (space group R-3m) and H₂ molecules.", "Magnetism: no moments.", "r²SCAN had relaxed the crystal to 8.57 Å³ per atom.", "Band gap (r²SCANh): 8.34 eV, direct, at Γ. On this structure r²SCAN's gap is 7.62 eV, and direct."]}, "run_times": {"this_calculation": ["r²SCAN single point, 4 runs (24 atoms): from 4 s (16 k-points) to 10 s (200 k-points) on 4 vCPUs, summing to 26 s.", "r²SCAN relaxation (24 atoms, 48 k-points, 6 steps): 6 s on 16 vCPUs (AMD EPYC).", "r²SCANh relaxation (24 atoms, 16 k-points, 4 steps): 30 s on 16 vCPUs (Intel Xeon).", "r²SCAN single point with band energies (24 atoms, 48 k-points, bands at 78 k-points): 4 s on 16 vCPUs (AMD EPYC).", "r²SCAN single point with band energies (24 atoms, 48 k-points, bands at 11 k-points): 5 s on 4 vCPUs (Intel Xeon).", "r²SCANh single point with band energies (24 atoms, 45 k-points, bands at 2 k-points): 9 s on 16 vCPUs (Intel Xeon).", "Together these used 15 vCPU-minutes."]}}